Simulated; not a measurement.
{"formula": "CuF2", "space_group": "Pbca", "property": "magnetic ground state among collinear orders", "method": {"name": "r²SCAN+U (U = 3 eV on Cu)", "program": "dft", "known_error": "It can choose the wrong order, or give one to a crystal that really has none, and on three antiferromagnets of divalent Cu in our tests, r²SCAN with a U made the strongest coupling 1.3 to 1.9 times the measured one. Its competing phases and elements may have used any of our builds. Put on one zero, their energies agreed within 0.13 meV per atom in nine of ten, but about one magnetic run in fifty ended in another state."}, "notes": ["The moments are spins alone, and a site's is that within a sphere whose radius is about 0.4 of its atom's shortest bond.", "In our tests on five chlorides and bromides, the gap in r²SCAN with a U was up to 1.5 eV too narrow. We have tested no fluoride, whose gap may be several eV too narrow.", "With a U, an order of the d orbitals can distort a crystal far more than it really does."], "caution": "Some of these results are doubtful; see the notes after them.", "structure": {"cell": {"a": 4.697, "b": 5.061, "c": 5.469}, "sites": [["Cu", "4a", 0, 0, 0], ["F", "8c", 0.1734, 0.185, 0.3773]], "relaxed_in": "r²SCAN+U (U = 3 eV on Cu)", "starting_structure": "a calculated one from the Open Quantum Materials Database"}, "values": {"magnetic_order": "antiferromagnetic", "kind_of_order_is_decided_in_this_method": true, "net_moment_μB_per_formula_unit": 0.0, "site_moments_μB": {"Cu": [0.8, -0.8]}, "list_of_orders": [{"order": "the ground state's order (spins opposed in all of the Cu–Cu pairs at 3.44 Å, all at 3.60 Å and none at 3.72 Å)", "energy_meV_per_magnetic_atom": -14.6}, {"order": "spins opposed in all of the Cu–Cu pairs at 3.44 Å, half at 3.60 Å and half at 3.72 Å", "energy_meV_per_magnetic_atom": -14.2}, {"order": "spins opposed in all of the Cu–Cu pairs at 3.44 Å, none at 3.60 Å and all at 3.72 Å", "energy_meV_per_magnetic_atom": -13.7}, {"order": "spins opposed in half of the Cu–Cu pairs at 3.44 Å, half at 3.60 Å and none at 3.72 Å", "energy_meV_per_magnetic_atom": -7.2}, {"order": "parallel spins", "energy_meV_per_magnetic_atom": 0}]}, "ground_state": {"method": "r²SCAN+U", "program": "dft", "energy_above_hull_meV_per_atom": 15}, "notes_on_the_results": {"notes": ["By their coarse meshes of k-points, the list's energies can be several meV off.", "The crystal's relaxation began in space group Pa-3 with 12 atoms in the primitive cell, and didn't keep that symmetry.", "The crystal lies 15 meV per atom above another structure of this formula, a measured one (COD 1533167) in space group P2_1/c.", "Spins are opposed in all of the Cu–Cu pairs at 3.45 Å and in all at 3.60 Å. The spins form alternating (100) layers, 2.3 Å apart.", "This is the lowest state found from 21 collinear starts. The list's distances and energies, per Cu, are from rougher runs with fewer k-points, on the structure relaxed from parallel spins. With the two compared states relaxed and with the full k-points, this state lies 15.5 meV per Cu below parallel spins. The list leaves out further states, from −7.1 up.", "The electrons with a U may settle in several states, and this is the lowest that a search found in this cell. The orbitals with a U have less symmetry than the starting structure, and the atoms were free to follow. A run that starts from free atoms' orbitals, with high parallel spins, ends instead in a metal. That lies 112 meV per atom above the lowest state that a search of the orbitals finds, with both on a starting guess that a learned potential had relaxed and DFT hadn't."]}}